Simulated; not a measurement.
{"formula": "CoIrZnGa", "space_group": "F-43m", "property": "relaxed structure and formation energy", "method": {"name": "r²SCAN", "program": "our DFT code", "known_error": "On magnetic metals in our tests, it missed measured formation enthalpies by 0.08 eV per atom and volumes by 2% on average. Its competing phases and elements may have used any of our builds. Put on one zero, their energies agreed within 0.13 meV per atom in nine of ten, but about one magnetic run in fifty ended in another state."}, "notes": ["A learned potential took the relaxation's first steps, and DFT finished it. No distortion of lower symmetry was looked for, except any that an order of spins or orbitals brings, so the crystal may be unstable against one.", "The values with spin–orbit coupling rest on a further run, with no atom moved and the spins started along c. All the others leave it out. In our tests on six compounds, our DFT code and VASP differed by 0.01 eV per atom on average in the coupling's effect on the formation energy.", "The hull is built from a list of measured and predicted phases of these elements, in the same method. Most of those were relaxed by a learned potential and then loosely by DFT, which in a few left the potential's cell as it was.", "In our tests the cohesive energies of 22 transition metals missed by 0.4 eV per atom on average, and a compound carries its elements' errors in proportion.", "The states at the Fermi level are averaged over about 0.1 eV.", "Our list of phases has no other structure of this formula, so none was compared.", "r²SCAN puts the magnetic metals Cr, Fe and Co too low in energy beside many of their compounds, so one that has been made can seem unstable, most of all where that element is among its competing phases. In our tests, the formation energies of CoSb, Co₂P, Zr₂Co, HfCo₂, FeGe, FeSi and Cr₃Si lay about 0.1 to 0.2 eV per atom above measured ones, but those of Pt's alloys with Cr or Fe (CrPt₃, FePt, FePt₃ and Fe₃Pt) lay about as far below."], "caution": "Some of these results are doubtful; see the notes after them.", "structure": {"cell": {"a": 5.919}, "sites": [["Co", "4a", 0, 0, 0], ["Ir", "4b", 0.5, 0.5, 0.5], ["Zn", "4c", 0.25, 0.25, 0.25], ["Ga", "4d", 0.75, 0.75, 0.75]], "relaxed_in": "r²SCAN", "before_relaxation": {"source": "a calculated one from the Open Quantum Materials Database", "space_group": "F-43m", "cell": {"a": 5.937}, "sites": [["Co", "4a", 0, 0, 0], ["Ir", "4b", 0.5, 0.5, 0.5], ["Zn", "4c", 0.25, 0.25, 0.25], ["Ga", "4d", 0.75, 0.75, 0.75]]}}, "values": {"formation_energy_eV_per_atom": -0.276, "energy_above_hull_meV_per_atom": 37, "cohesive_energy_eV_per_atom": 4.32, "band_gap_eV": 0.0, "states_at_fermi_level_per_eV_per_atom": 0.23, "unenhanced_sommerfeld_coefficient_mJ_per_K2_per_mol_of_atoms": 0.53, "density_g_per_cm3": 12.37, "volume_Å3_per_atom": 12.96, "magnetic_order": "antiferromagnetic", "kind_of_order_is_decided_in_this_method": true, "net_moment_μB_per_formula_unit": 0.0, "formation_energy_with_spin_orbit_eV_per_atom": -0.264, "band_gap_with_spin_orbit_eV": 0.0, "states_at_fermi_level_with_spin_orbit_per_eV_per_atom": 0.23, "dimensions_of_bonding": 3, "is_polar": false, "nearest_neighbours_Å": {"Co–Ga": 2.56, "Co–Zn": 2.56, "Ir–Zn": 2.56}, "neighbours": {"Co": "4 Zn at 2.56 Å, 4 Ga at 2.56 Å and 6 Ir at 2.96 Å", "Ir": "4 Zn at 2.56 Å, 4 Ga at 2.56 Å and 6 Co at 2.96 Å", "Zn": "4 Co at 2.56 Å, 4 Ir at 2.56 Å and 6 Ga at 2.96 Å", "Ga": "4 Co at 2.56 Å, 4 Ir at 2.56 Å and 6 Zn at 2.96 Å"}, "lowest_mixture_of_other_formulas": [{"formula": "Ir6ZnGa9", "space_group": "P1", "share_of_atoms": 0.364, "formation_energy_eV_per_atom": -0.505, "structure_is_from": "our own calculations"}, {"formula": "Ir4Zn9", "space_group": "I4/mmm", "share_of_atoms": 0.295, "formation_energy_eV_per_atom": -0.305, "structure_is_from": "our own calculations"}, {"formula": "Co", "share_of_atoms": 0.25}, {"formula": "IrZnGa2", "space_group": "P4_2/mnm", "share_of_atoms": 0.091, "formation_energy_eV_per_atom": -0.432, "structure_is_from": "our own calculations"}], "energy_above_that_mixture_meV_per_atom": 37}, "notes_on_the_results": {"notes": ["The formation energy is relative to ferromagnetic fcc Co (lower in r²SCAN than its usual form), fcc Ir, hcp Zn and α-Ga.", "Only some starts reach its moments, and DFT often gives such a metal moments that the real one lacks, so this one's may not be real.", "Its electrons could fill whole bands, but these overlap the next by at least 1.78 eV."]}, "run_times": {"relaxation_and_ground_state": ["The learned potential PET-OMat, first guess at the structure, which DFT may not use (4 atoms): 8 s on 4 vCPUs (Intel Xeon).", "Our DFT code, r²SCAN single point, 10 runs: from 5 s (4 atoms, 9×9×9 k-mesh, light settings) to 37 s (8 atoms, 864 k-points, spin-polarised) on 4 vCPUs (Intel Xeon), summing to 2.5 min.", "Our DFT code, r²SCAN relaxation, 5 runs (4 atoms): from 18 s (16×16×16 k-mesh, 5 steps) to 38 s (9×9×9 k-mesh, spin-polarised, 7 steps) on 4 vCPUs (Intel Xeon), summing to 2.0 min.", "Our DFT code, r²SCAN relaxation, 2 runs (8 atoms, spin-polarised): 11 s (392 k-points, 5 steps) and 18 s (864 k-points, 4 steps) on 16 vCPUs.", "Our DFT code, r²SCAN single point with band energies (8 atoms, 864 k-points, bands at 213 k-points, spin-polarised): 23 s on 16 vCPUs (AMD EPYC).", "Our DFT code, r²SCAN single point with density of states (8 atoms, 196 k-points, 1,568-point k-mesh for the density of states, spin-polarised): 14 s on 16 vCPUs (AMD EPYC).", "Our DFT code, r²SCAN+SOC single point with density of states (8 atoms, 196 k-points, 1,568-point k-mesh for the density of states): 57 s on 16 vCPUs (AMD EPYC).", "Together these used 52 vCPU-minutes."]}}